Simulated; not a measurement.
{"formula": "BaSr3Si2", "space_group": "Pmc2_1", "property": "elastic stiffness", "method": {"name": "r²SCAN, from the stresses under strains of about 1% with the atoms relaxed, at 0 K", "program": "dft", "known_error": "In our tests of r²SCAN on semiconductors and insulators without moments, the bulk modulus was typically 6% from the measured one (167 crystals), and the shear modulus 4%, mostly too high (57)."}, "notes": ["The constants are the independent ones, in Voigt's notation, with x along a and y in the plane of a and b.", "The first three moduli are a polycrystal's, as Hill's means of Reuss's and Voigt's bounds, and they give the sound speeds and the Debye temperature. The hydrostatic bulk modulus is a single crystal's, in the limit of zero pressure. The minimum conductivity is Cahill's estimate of what vibrations alone would carry in the same solid fully disordered, at high temperature, and isn't the crystal's.", "An elastically stable crystal can still have unstable vibrations."], "caution": "The crystal's structure or ground state is in some doubt; see the notes after the results.", "structure": {"cell": {"a": 5.198, "b": 9.618, "c": 8.353}, "sites": [["Ba", "2a", 0, 0.0756, 0], ["Sr", "2a", 0, 0.3314, 0.3726], ["Sr", "2b", 0.5, 0.174, 0.6678], ["Sr", "2b", 0.5, 0.4254, 0.0439], ["Si", "2a", 0, 0.3547, 0.7589], ["Si", "2b", 0.5, 0.1516, 0.2786]], "relaxed_in": "r²SCAN", "starting_structure": "a calculated one from the Alexandria database"}, "values": {"bulk_modulus_GPa": 29.8, "shear_modulus_GPa": 17.5, "young_modulus_GPa": 44.0, "poisson_ratio": 0.25, "elastically_stable": true, "elastic_constants_GPa": {"C11": 55.0, "C12": 22.3, "C13": 16.1, "C22": 52.9, "C23": 20.1, "C33": 45.2, "C44": 17.0, "C55": 24.1, "C66": 16.5}, "density_g_per_cm3": 3.63, "hydrostatic_bulk_modulus_GPa": 29.6, "bulk_modulus_bounds_GPa": [29.6, 30.0], "shear_modulus_bounds_GPa": [17.2, 17.8], "universal_anisotropy_index": 0.18, "bulk_over_shear_modulus": 1.7, "young_moduli_along_x_y_z_GPa": [44.1, 39.3, 36.3], "linear_compressibilities_along_x_y_z_per_TPa": [10.3, 9.09, 14.4], "longitudinal_sound_speed_km_per_s": 3.83, "transverse_sound_speed_km_per_s": 2.2, "mean_sound_speed_km_per_s": 2.44, "debye_temperature_K": 223, "minimum_lattice_thermal_conductivity_W_per_m_K": 0.43}, "ground_state": {"method": "r²SCAN", "program": "dft", "energy_above_hull_meV_per_atom": 4, "magnetic_order": "none"}, "notes_on_the_results": {"notes": ["The remaining notes are on the crystal's structure and ground state.", "In r²SCAN, a gap as narrow as this crystal's is often half the real one, or less."]}, "run_times": {"this_property": ["r²SCAN relaxation in a fixed cell for the elastic constants, 7 runs (12 atoms, 728 k-points): from 91 s (3 steps) to 4.3 min (5 steps) on 16 vCPUs (AMD EPYC), summing to 25 min.", "r²SCAN single point for the elastic constants (12 atoms, 728 k-points): 38 s on 16 vCPUs (AMD EPYC).", "Together these used 6.9 vCPU-hours."]}}